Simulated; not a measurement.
{"formula": "Sr2AlNbO6", "space_group": "Fm-3m", "property": "the electronic and static permittivities, Born charges and optical vibrations at Γ", "method": {"name": "the dielectric response, starting from the crystal as relaxed in HSE06", "program": "our DFT code", "run_in": "HSE06", "as_run": ["Our DFT code calculated the response to a field and the vibrations at Γ by perturbation theory in HSE06, for the relaxed crystal."], "by_quantity": ["birefringence: HSE06, of the electrons alone, at long wavelengths; in size", "refractive index: HSE06, of the electrons alone, at long wavelengths"], "in_general": "Perturbation theory gives the electronic permittivity and, except in most magnets, the Born charges. Where it can't take the ground state's functional, another stands in. Harmonic vibrations give the ions' part. Against measurements, r²SCAN's electronic permittivity was typically 5% off (HSE06's 2%), at worst 31% high or 66% low, and the top frequency 3%. Across 120 crystals, r²SCAN's static permittivity was typically 4% off below 20, and 21% above. Our DFT code gives the electrons' response and force constants. A repeat uses VASP. Our own scripts take slopes where runs give only forces or Berry phases, impose symmetry and sum rules, find the modes, and apply Gonze and Lee's formulas."}, "notes": ["Our DFT code calculated the response to a field and the vibrations at Γ by perturbation theory in HSE06, for the relaxed crystal."], "values": {"electronic_permittivity": 4.03, "static_permittivity": 26.9, "refractive_index": 2.006, "birefringence": 0, "lowest_optical_vibration_at_Γ_in_cm⁻¹": 51, "highest_vibration_at_Γ_without_the_longitudinal_shift_in_cm⁻¹": 863, "highest_vibration_at_Γ_with_the_longitudinal_shift_in_cm⁻¹": 863}, "structure": {"cell": {"a": 7.771}, "sites": [["Sr", "8c", 0.25, 0.25, 0.25], ["Al", "4a", 0, 0, 0], ["Nb", "4b", 0.5, 0.5, 0.5], ["O", "24e", 0.2463, 0, 0]], "relaxed_in": "HSE06", "starting_structure": "a calculated one from the Materials Cloud three-dimensional crystals database, as copied in the data set Massive Atomic Diversity"}, "notes_on_the_results": {"notes": ["Electronic permittivity ε∞, with the ions held: 4.03. Well below the gap and above the vibrations, the mean gives a refractive index of 2.006.", "Born charges in e, as means over directions: Sr +2.56, Al +4.04, Nb +6.25, O −2.57 (principal values −3.89, −1.91 and −1.91).", "Static permittivity, with the ions free and the cell held: 26.9. Of the 22.9 that the ions add to the mean, 11.2 comes from the vibration at 147 cm⁻¹ (kinetic energy 54% Sr, 31% O and 12% Nb) and 10.1 from that at 306 cm⁻¹ (46% O and 43% Nb). The polar vibrations' mean frequency, weighted by what each adds and taken over inverse squares, is 190 cm⁻¹.", "Optical vibrations at Γ, without the longitudinal shift, in cm⁻¹: 51 (×3), 139 (×3), 147* (×3), 286 (×3), 306* (×3), 437* (×3), 467 (×3), 547 (×2), 635* (×3), 863. Those marked * are infrared-active. The lowest one's kinetic energy is 100% O, and the highest one's 100% O. With the field that a long polar wave brings, the polar vibrations reach 790 cm⁻¹ at most, so the highest frequency is still the 863 of one that isn't polar."]}, "run_times": {"this_calculation": ["Our DFT code, HSE06 DFPT Γ-point phonons with their ground state (10 atoms, 5×5×5 k-mesh): 2.3 min on 16 vCPUs (AMD EPYC).", "Our DFT code, HSE06 single point (10 atoms, 3×3×3 k-mesh): 15 s on 16 vCPUs (AMD EPYC).", "Our DFT code, HSE06 DFPT permittivity and Born charges with their ground state (10 atoms, 3×3×3 k-mesh, 4×4×4 k-mesh for the field's response in a reduced basis, 8×8×8 k-mesh for the sum of the electric susceptibility, 3×3×3 k-mesh for the exact exchange in that response): 2.5 min on 16 vCPUs (AMD EPYC).", "Together these used 80 vCPU-minutes."]}}